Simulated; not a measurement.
{"series": "Mo in place of Si at the grain boundaries of WSi2 (C11b)", "what_changes": "the boundary", "about": "These values are gathered from the members' own records, and the series may have further members that aren't given here. A pair of members is compared in the methods that have both. The methods disagree on it if two put it in opposite orders, each by more than any stated margin, and it's otherwise too close to tell if one is within that margin. Signs are counted likewise. A percentage is null where the mean size is within the margin. Agreement between methods doesn't show that they're right.", "quantities": [{"quantity": "segregation energy, in eV: the guest's lowest form at the boundary less its lowest in the bulk, so negative where it's bound", "methods_and_checks": [{"for": ["(211) twin boundary", "(114)[1-10] symmetric tilt boundary"], "about": "r²SCAN relaxations, from a learned potential's search, with the other methods as single points on those structures, scaled to their own lattices. They're at 0 K, with one guest in a small periodic cell. A guest is kept to its named sort of site, in the bulk too, though it may prefer another. In our tests on 6 cases in conducting compounds, twice the area moved the lowest segregation energy by 0.03 eV on average (3% of the mean size, and at most 0.05 eV), and the change in the work of separation by 0.02 eV on average (2% of the mean size, and at most 0.03 eV). Harder searches on other potentials found a form over 0.05 eV lower, in the bulk or at the boundary, in 1 of 20 random cases, and on the faces in 1 of 20. The wider cells were of NiAl, RuAl and TiN, the searches were in those, ZrN and TaN, and neither had a silicide or an antisite. The perfect crystal's energy, from which a segregation energy counts, is corrected to a cell of 432 sites, by a method's own change there, or else by that of r²SCAN (or RPBE, for RPBE+D4). In MoSi2 and WSi2 a defect's energy can converge slowly with the cell's size. So a weak binding's sign may differ at a lower coverage. Too few measurements could be compared to pass or fail our segregation energies in conducting compounds. Against the only one, a loosely measured free energy in NiAl, r²SCAN bound the guest too strongly, by 438% of the measured size."}, {"for": ["(112)[1-10] symmetric tilt boundary"], "about": "r²SCAN relaxations, from a learned potential's search, with the other methods as single points on those structures, scaled to their own lattices. They're at 0 K, with one guest in a small periodic cell. A guest is kept to its named sort of site, in the bulk too, though it may prefer another. In our tests on 6 cases in conducting compounds, twice the area moved the lowest segregation energy by 0.03 eV on average (3% of the mean size, and at most 0.05 eV), and the change in the work of separation by 0.02 eV on average (2% of the mean size, and at most 0.03 eV). Harder searches on other potentials found a form over 0.05 eV lower, in the bulk or at the boundary, in 1 of 20 random cases, and on the faces in 1 of 20. The wider cells were of NiAl, RuAl and TiN, the searches were in those, ZrN and TaN, and neither had a silicide or an antisite. In MoSi2 and WSi2 a defect's energy can converge slowly with the cell's size. So a weak binding's sign may differ at a lower coverage. For Si sites at this twin the two cells' errors mostly cancel, so the perfect crystal's usual cell is kept. Too few measurements could be compared to pass or fail our segregation energies in conducting compounds. Against the only one, a loosely measured free energy in NiAl, r²SCAN bound the guest too strongly, by 438% of the measured size."}], "members": [{"member": "(211) twin boundary", "r²SCAN": -3.26, "PBEsol": -3.23, "RPBE": -3.05}, {"member": "(112)[1-10] symmetric tilt boundary", "r²SCAN": -2.82, "PBEsol": -2.82, "RPBE": -2.65}, {"member": "(114)[1-10] symmetric tilt boundary", "r²SCAN": -3.2, "PBEsol": -3.15, "RPBE": -3.01}], "agreement": {"margin": 0.05, "all methods": {"on_each_member's_sign": {"agree": 3, "disagree": 0}, "on_each_pair's_order": {"agree": 2, "disagree": 0, "too_close_to_tell": 1}}, "PBEsol against r²SCAN": {"on_each_member's_sign": {"agree": 3, "disagree": 0}, "on_each_pair's_order": {"agree": 3, "disagree": 0}, "mean_difference": 0.0267, "mean_absolute_difference_as_percent_of_the_mean_size": 0.9, "mean_absolute_difference_in_changes_between_members_as_percent_of_their_mean_size": 11.4}, "RPBE against r²SCAN": {"on_each_member's_sign": {"agree": 3, "disagree": 0}, "on_each_pair's_order": {"agree": 2, "disagree": 0, "too_close_to_tell": 1}, "mean_difference": 0.19, "mean_absolute_difference_as_percent_of_the_mean_size": 6.1, "mean_absolute_difference_in_changes_between_members_as_percent_of_their_mean_size": 9.1}}}, {"quantity": "change in the ideal work of separation, in eV for each guest, when the boundary is parted into two free faces, with the guest in its lowest form on or just under either face", "methods_and_checks": ["r²SCAN relaxations, from a learned potential's search, with the other methods as single points on those structures, scaled to their own lattices. They're at 0 K, with one guest in a small periodic cell. A guest is kept to its named sort of site, in the bulk too, though it may prefer another. In our tests on 6 cases in conducting compounds, twice the area moved the lowest segregation energy by 0.03 eV on average (3% of the mean size, and at most 0.05 eV), and the change in the work of separation by 0.02 eV on average (2% of the mean size, and at most 0.03 eV). Harder searches on other potentials found a form over 0.05 eV lower, in the bulk or at the boundary, in 1 of 20 random cases, and on the faces in 1 of 20. The wider cells were of NiAl, RuAl and TiN, the searches were in those, ZrN and TaN, and neither had a silicide or an antisite. Too few measurements could be compared to pass or fail our changes to cohesion in conducting compounds. r²SCAN had the right sign for 0 of 2 guests that mechanical tests find to strengthen NiAl's boundaries, or for 2 of 2 with the guest left where the cut finds it. No other compound was checked."], "members": [{"member": "(211) twin boundary", "r²SCAN": 0.17, "PBEsol": 0.15, "RPBE": 0.14}, {"member": "(112)[1-10] symmetric tilt boundary", "r²SCAN": 0.12, "PBEsol": 0.08, "RPBE": 0.12}, {"member": "(114)[1-10] symmetric tilt boundary", "r²SCAN": 0.2, "PBEsol": 0.17, "RPBE": 0.25}], "agreement": {"margin": 0.05, "all methods": {"on_each_member's_sign": {"agree": 3, "disagree": 0}, "on_each_pair's_order": {"agree": 1, "disagree": 0, "too_close_to_tell": 2}}, "PBEsol against r²SCAN": {"on_each_member's_sign": {"agree": 3, "disagree": 0}, "on_each_pair's_order": {"agree": 1, "disagree": 0, "too_close_to_tell": 2}, "mean_difference": -0.03, "mean_absolute_difference_as_percent_of_the_mean_size": 18.4, "mean_absolute_difference_in_changes_between_members_as_percent_of_their_mean_size": 25.0}, "RPBE against r²SCAN": {"on_each_member's_sign": {"agree": 3, "disagree": 0}, "on_each_pair's_order": {"agree": 1, "disagree": 0, "too_close_to_tell": 2}, "mean_difference": 0.00667, "mean_absolute_difference_as_percent_of_the_mean_size": 16.3, "mean_absolute_difference_in_changes_between_members_as_percent_of_their_mean_size": 100.0}}}]}